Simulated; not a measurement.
{"formula": "HfCo2Zn", "space_group": "P4/mmm", "property": "electric field gradients and quadrupole couplings", "method": {"name": "r²SCAN", "program": "dft", "known_error": "In our tests on 74 crystals, none a known magnet or with a U, 83 quadrupole couplings lay typically 10% from the measured ones, but small ones can be far off, and in four salts with nearly degenerate d orbitals Fe's Mössbauer splittings were mostly 1.6 to 3 times too large."}, "notes": ["The gradients are for atoms at rest. Vzz is the tensor's principal value of largest size. A coupling is the size of eQVzz/h, for the isotope's tabulated quadrupole moment Q (Stone, IAEA, INDC(NDS)-0833, 2021).", "Spin–orbit coupling is left out, which can move the gradients at and beside Hf. In our tests it moved some heavy elements' by next to nothing, and Bi's in Bi₂Se₃ by over half.", "The gradients are those of the magnetic state, whose order, uneven filling of the orbitals or slight distortion can give a site a gradient or an asymmetry that the structure's symmetry forbids. Where it makes a site's atoms differ, the largest is given. An NQR line leaves out the hyperfine field of that order, which would split it.", "The remaining notes are on the crystal's structure and ground state.", "r²SCAN puts the magnetic metals Cr, Fe and Co too low in energy beside many of their compounds, so one that has been made can seem unstable, most of all where that element is among its competing phases.", "r²SCAN can give a metal moments that are too large, or that the real one lacks, and can choose the wrong order."], "caution": "Some of these results are doubtful; see the notes after them.", "values": {"sites": {"Hf": {"Vzz_1e21_V_per_m2": 4.61, "asymmetry": 0.0, "isotope": "177Hf", "quadrupole_coupling_size_MHz": 376, "highest_NQR_line_MHz": 80.5}, "Co": {"Vzz_1e21_V_per_m2": -2.67, "asymmetry": 0.31, "Vzz_axis": "at right angles to c", "isotope": "59Co", "quadrupole_coupling_size_MHz": 27.1, "highest_NQR_line_MHz": 5.75}, "Zn": {"Vzz_1e21_V_per_m2": 2.95, "asymmetry": 0.0, "isotope": "67Zn", "quadrupole_coupling_size_MHz": 8.71, "highest_NQR_line_MHz": 2.61}}}, "structure": {"cell": {"a": 4.088, "c": 3.216}, "sites": [["Hf", "1a", 0, 0, 0], ["Co", "2e", 0, 0.5, 0.5], ["Zn", "1c", 0.5, 0.5, 0]], "relaxed_in": "r²SCAN", "starting_structure": "a calculated one from the Open Quantum Materials Database"}, "ground_state": {"method": "r²SCAN", "program": "dft", "energy_above_hull_meV_per_atom": 73, "magnetic_order": "antiferromagnetic"}, "notes_on_the_results": {"notes": ["By Löwdin's projections, Co's d orbitals hold 7.97 electrons, and dxy + dx²−y² − (dxz + dyz)/2 − dz² is −0.03, with z along the axis of Vzz. These counts move charge from anions to cations, so they compare only between sites with like neighbours, and to about 0.03 electron. A positive imbalance makes Vzz more positive, but uneven p orbitals, which aren't counted, often outweigh it.", "At Hf and Zn, a coarser mesh of k-points may change the gradient by up to a quarter, or by 0.04 × 10²¹ V/m² where it is small.", "The remaining notes are on the crystal's structure and ground state.", "Another structure of this formula, one from the Materials Project in space group Fm-3m, lies 43 meV per atom below the crystal."]}, "run_times": {"this_property": ["r²SCAN single point with electric field gradients, 2 runs (8 atoms, spin-polarised): 36 s (1,690 k-points) and 53 s (3,528 k-points) on 16 vCPUs (AMD EPYC).", "r²SCAN single point (8 atoms, 1,960 k-points, spin-polarised): 37 s on 16 vCPUs (AMD EPYC).", "Together these used 34 vCPU-minutes."]}}